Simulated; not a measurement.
{"formula": "Sc2ZrRh3Ge3", "space_group": "Amm2", "property": "relaxed structure and formation energy", "method": {"name": "r²SCAN", "program": "dft", "known_error": "On alloys and other crystals with few anions or none in our tests, it missed measured formation enthalpies by 0.05 eV per atom and volumes by 1.5% on average. Its competing phases and elements may have used any of our builds. Put on one zero, their energies agreed within 0.13 meV per atom in nine of ten, but about one magnetic run in fifty ended in another state."}, "notes": ["A learned potential took the relaxation's first steps, and DFT finished it. No distortion of lower symmetry was looked for, except any that an order of spins or orbitals brings, so the crystal may be unstable against one.", "The hull is built from a list of measured and predicted phases of these elements, in the same method. Most of those were relaxed by a learned potential and then loosely by DFT, which in a few left the potential's cell as it was.", "In our tests the cohesive energies of 22 transition metals missed by 0.4 eV per atom on average, and a compound carries its elements' errors in proportion.", "The states at the Fermi level are averaged over about 0.1 eV.", "A label such as Rh1 counts that element's sites, in the structure's order.", "The formation energy is relative to hcp Sc (ferromagnetic in r²SCAN, unlike the real metal; the moments lower that metal by about 40 meV per Sc atom), ω-Zr (lower in r²SCAN than its usual form), fcc Rh and diamond Ge.", "Our list of phases has no other structure of this formula, so none was compared."], "values": {"formation_energy_eV_per_atom": -1.036, "energy_above_hull_meV_per_atom": 3, "cohesive_energy_eV_per_atom": 5.67, "band_gap_eV": 0.0, "states_at_fermi_level_per_eV_per_atom": 0.49, "unenhanced_sommerfeld_coefficient_mJ_per_K2_per_mol_of_atoms": 1.15, "density_g_per_cm3": 7.92, "volume_Å3_per_atom": 16.48, "magnetic_order": "none", "dimensions_of_bonding": 3, "is_polar": true, "nearest_neighbours_Å": {"Rh–Ge": 2.52, "Sc–Ge": 2.77, "Zr–Ge": 2.79}, "neighbours": {"Sc": "5 Ge (4 at 2.77 and 1 at 2.80 Å), 6 Rh (2 at 2.95, 2 at 3.12 and 2 at 3.13 Å), 2 Zr at 3.43 and 3.45 Å and 2 Sc at 3.44 Å", "Zr": "5 Ge (4 at 2.79 and 1 at 2.83 Å), 6 Rh (2 at 2.95 and 4 at 3.10 Å) and 4 Sc (2 at 3.43 and 2 at 3.45 Å)", "Rh1": "4 Ge (2 at 2.52 and 2 at 2.57 Å), 2 Rh at 2.82 Å, 2 Zr at 2.95 Å and 4 Sc at 3.12 Å", "Rh2": "4 Ge (2 at 2.53, 1 at 2.56 and 1 at 2.57 Å), 2 Rh at 2.78 and 2.82 Å, 4 Sc (2 at 2.95 and 2 at 3.13 Å) and 2 Zr at 3.10 Å", "Ge1": "6 Rh (2 at 2.52 and 4 at 2.53 Å), 2 Sc at 2.80 Å and 1 Zr at 2.83 Å", "Ge2": "3 Rh (1 at 2.56 and 2 at 2.57 Å), 4 Sc at 2.77 Å and 2 Zr at 2.79 Å"}, "shortest_distances_of_other_pairs_Å": {"Ge–Ge": 3.82, "Zr–Zr": 3.88}, "lowest_mixture_of_other_formulas": [{"formula": "ScRhGe", "space_group": "P-62m", "share_of_atoms": 0.667, "formation_energy_eV_per_atom": -1.055, "structure_is_from": "the Materials Project"}, {"formula": "ZrRhGe", "space_group": "Pnma", "share_of_atoms": 0.333, "formation_energy_eV_per_atom": -1.005, "structure_is_from": "the Materials Project"}], "energy_above_that_mixture_meV_per_atom": 3}, "structure": {"cell": {"a": 3.879, "b": 11.503, "c": 6.65}, "sites": [["Sc", "4d", 0, 0.2116, 0], ["Zr", "2a", 0, 0, 0.3674], ["Rh", "2b", 0.5, 0, 0.0341], ["Rh", "4e", 0.5, 0.1209, 0.6649], ["Ge", "2a", 0, 0, 0.7925], ["Ge", "4e", 0.5, 0.1683, 0.2879]], "relaxed_in": "r²SCAN", "before_relaxation": {"source": "a calculated one from the Open Quantum Materials Database", "space_group": "Amm2", "cell": {"a": 3.892, "b": 11.598, "c": 6.706}, "sites": [["Sc", "4d", 0, 0.2112, 0], ["Zr", "2a", 0, 0, 0.3658], ["Rh", "2b", 0.5, 0, 0.0353], ["Rh", "4e", 0.5, 0.1216, 0.6645], ["Ge", "2a", 0, 0, 0.7909], ["Ge", "4e", 0.5, 0.1683, 0.2885]]}}, "notes_on_the_results": {"notes": ["No lower state came from starting with parallel or opposed spins."]}, "run_times": {"relaxation_and_ground_state": ["The learned potential PET-MAD, first guess at the structure, which DFT may not use (9 atoms): 10 s on 4 vCPUs (AMD EPYC).", "r²SCAN single point, 8 runs (9 atoms): from 13 s (224 k-points, light settings) to 29 s (648 k-points) on 4 vCPUs (AMD EPYC), summing to 2.9 min.", "r²SCAN single point, 4 runs (spin-polarised, light settings): from 12 s (9 atoms, 224 k-points) to 19 s (18 atoms, 112 k-points) on 16 vCPUs (AMD EPYC), summing to 67 s.", "r²SCAN relaxation (9 atoms, 240 k-points, 6 steps): 13 s on 16 vCPUs (AMD EPYC).", "r²SCAN single point with band energies (9 atoms, 300 k-points, bands at 250 k-points): 15 s on 16 vCPUs (AMD EPYC).", "Together these used 38 vCPU-minutes."]}}